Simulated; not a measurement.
{"formula": "YRhGe2", "space_group": "Immm", "property": "vacancy", "of": {"defect": "Rh vacancy", "charge": 0}, "method": {"name": "r²SCAN supercell, relaxed in a fixed cell", "program": "dft", "known_error": "In 25 pure metals the vacancy's energy was 0.3 eV from the measured one on average and up to 1.1 eV off; no alloy or metallic compound was checked, and of magnetic compounds only two oxides, whose O vacancies were 0.3 and 0.9 eV too high."}, "notes": ["It is in a supercell of 48 atoms that repeats every 9.4 Å.", "In the compound the chemical potential of Rh is at most its element's, and wherever it is lower, the vacancy costs less by as much."], "caution": "The crystal's structure or ground state is in some doubt; see the notes after the results.", "structure": {"cell": {"a": 4.271, "b": 8.854, "c": 15.916}, "sites": [["Y", "4g", 0, 0.2364, 0], ["Y", "4i", 0, 0, 0.206], ["Rh", "8l", 0, 0.2481, 0.3534], ["Ge", "4i", 0, 0, 0.4214], ["Ge", "4j", 0.5, 0, 0.0773], ["Ge", "8l", 0, 0.3464, 0.1983]], "relaxed_in": "r²SCAN", "starting_structure": "a calculated one from the Open Quantum Materials Database"}, "values": {"formation_energy_with_its_atom_put_in_its_element_eV": 2.56, "the_same_with_no_atom_moved_eV": 2.77, "element_as": "fcc Rh (space group Fm-3m)", "change_of_net_moment_muB": 0.0}, "ground_state": {"method": "r²SCAN", "program": "dft", "energy_above_hull_meV_per_atom": 0, "magnetic_order": "none"}, "notes_on_the_results": {"notes": ["Relaxing moves the nearest atoms: 5 Ge by between 0.24 Å inwards and 0.20 Å outwards.", "A learned potential (PET-OMat) gave DFT its first guess, and found no other low minimum by pushing the atoms around this vacancy.", "The remaining notes are on the crystal's structure and ground state.", "Learned potentials relaxed some other structures of this formula and put them higher, and DFT didn't calculate them, so one may still be lower."]}, "run_times": {"this_property": ["The learned potential PET-OMat, relaxations of a supercell with a vacancy (47 atoms, 1 defect position): 39 s on 16 vCPUs (AMD EPYC).", "r²SCAN relaxation in a fixed cell, 2 runs (3×3×3 k-mesh): 65 s (48 atoms, 5 steps) and 84 s (47 atoms, 6 steps) on 16 vCPUs (AMD EPYC).", "r²SCAN single point, 5 runs: from 42 s (47 atoms, 3×3×3 k-mesh) to 3.1 min (47 atoms, 160 k-points) on 16 vCPUs (AMD EPYC), summing to 8.8 min.", "r²SCAN single point (16 atoms, 81 k-points): 30 s on 4 vCPUs (AMD EPYC).", "Together these used 3.2 vCPU-hours.", "Its runs, timed or not, include those on the perfect crystal, but not any shared ones behind its element's energy."]}}